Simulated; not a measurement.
{"formula": "SrPdPtIn2", "space_group": "P4/nmm", "property": "plasma frequency and Fermi velocity", "method": {"name": "r²SCAN", "program": "The DFT code and BoltzTraP2 26.3.1", "known_error": "In our tests on 28 metals, its plasma frequencies missed the measured ones by 13% in the median and were mostly too high, most of all in the magnets Fe and FeSn, at 1.7 and 2.6 times the measured."}, "notes": ["BoltzTraP2 interpolated the bands from 594 irreducible k-points. The sums over the Fermi surface are at 300 K, without spin–orbit coupling. The plasma frequency is Drude's, unscreened. All electrons are taken to have one mean free path λ, which isn't calculated. Correlations that make electrons heavier are left out."], "values": {"plasma_frequency_eV": 4.76, "rms_fermi_velocity_1e5_m_per_s": 6.56, "resistivity_times_mean_free_path_1e-16_ohm_m2": 14.9, "lowest_plasma_frequency_eV": 3.55, "highest_plasma_frequency_eV": 5.26, "resistivity_times_mean_free_path_along_best_axis_1e-16_ohm_m2": 11.9, "resistivity_times_mean_free_path_along_worst_axis_1e-16_ohm_m2": 30.0}, "structure": {"origin_choice": 2, "cell": {"a": 4.694, "c": 10.629}, "sites": [["Sr", "2c", 0.25, 0.25, 0.2408], ["Pd", "2a", 0.75, 0.25, 0], ["Pt", "2c", 0.25, 0.25, 0.6311], ["In", "2b", 0.75, 0.25, 0.5], ["In", "2c", 0.25, 0.25, 0.8802]], "relaxed_in": "r²SCAN", "starting_structure": "a calculated one from the Open Quantum Materials Database"}, "ground_state": {"method": "r²SCAN", "program": "dft", "energy_above_hull_meV_per_atom": 12, "magnetic_order": "none"}, "notes_on_the_results": {"notes": ["The plasma frequency is 5.26 eV in the ab plane and 3.55 along c, with a root mean square of 4.76. On their own k-mesh, these sums have 0.47 states per eV and atom at the Fermi level.", "The resistivity times λ is 11.9 × 10⁻¹⁶ Ω m² in the ab plane and 30.0 along c, with a harmonic mean of 14.9."]}, "run_times": {"this_property": ["r²SCAN single point with band energies (10 atoms, 196 k-points, bands at 40 k-points): 23 s on 4 vCPUs (AMD EPYC).", "r²SCAN single point with band energies, 6 runs (10 atoms, 196 k-points): from 14 s (bands at 228 k-points) to 23 s (bands at 594 k-points) on 16 vCPUs (AMD EPYC), summing to 1.8 min.", "BoltzTraP2, band interpolation and Boltzmann transport, 4 runs (10 atoms, 10 bands): from 6 s (40 irreducible k-points) to 9 s (594 irreducible k-points) on 4 vCPUs (Intel Xeon), summing to 29 s.", "Together these used 32 vCPU-minutes."]}}